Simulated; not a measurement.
{"material": "amorphous Ti₀.₈Er₀.₂O₁.₆₃N₀.₁₈ on monolayer MoS₂", "family": "amorphous insulators on monolayer channels", "design": {"channel": "MoS2", "host": "Ti", "guest": "Er", "share": 0.2, "nitrogen": 0.1}, "what": "one cell of amorphous Ti₀.₈Er₀.₂O₁.₆₃N₀.₁₈", "formula": "Er7Ti30N7O60", "method": "Quenched from the melt with the learned potential PET-MAD, which also gave the vibrations, and relaxed with its cell in r²SCAN (our DFT code). The gap with vibrations is from one snapshot, so its difference from the gap at rest is noisy. A gap is at Γ. It passes over one filled level for every 20 anions, and up to as many empty ones that are spread over fewer than ten atoms. The number of empty levels that are passed over is 1 in r²SCAN, 0 in HSE06, and in dielectric-dependent PBE0 0 at rest and 3 in the snapshot. So those four gaps may not all end on the same level. With no empty level passed over in each, and the same filled ones, the gaps would be 2.82, 3.89, 4.10 and 3.72 eV. Our DFT code is version 0.2.0, and VASP is version 6.6.1, in our patched build r10. PET-MAD gives forces in two ways, as the gradient of its energy and by a quicker direct prediction, which needn't agree with it. This cell was quenched with the gradient, and the glasses in the method's own check against measurements with the direct forces. The optical permittivity is from r²SCAN in VASP.", "check_against_measurements": {"summary": "This method failed its check, against 20 barriers for holes by photoemission on MoS₂ and WS₂ of one or more layers. A change of insulator was 1.31 eV off (root mean square), where 0.5 was allowed and predicting no change gives 1.28. The values were 1.0 eV off, and the worst, one each of TiO₂ and ZnO, 2.5 eV. Three changes of channel on silica were 0.95 eV off, against 0.57. Six conduction edges by internal photoemission were from 0.4 eV too low to 1.4 eV too high. These figures are from before hydrogen was tethered to the anions in the melt. The channel's gap, which the barrier for electrons subtracts, is unchecked, as are the density, the permittivity and the bonds.", "properties": {}}, "known_limit": "Where our DFT code holds a lanthanide's 4f shell in the core, it uses pslibrary's PAW files with an added f projector. That projector was set by agreement with VASP, so a repeat in VASP isn't wholly independent.", "caveats": ["The learned potential treated Er as Y. DFT has Er with its 4f shell in the core, so the edges leave out any 4f levels.", "By our own rule, a cell is partly crystallised if its cations' strongest Bragg peak is over half a perfect crystal's. Glassy ones have 0.15 to 0.4 of it, and some lie between.", "The hybrid's gaps of these glasses can miss those of real films by about 2 eV either way. Silica's is 9.9 eV against a measured 8.9 (Afanas'ev and Stesmans, 2000)."], "quench_ps": 14.4, "partly_crystallised": false, "density_g_cm3": 4.626, "optical_permittivity_zz": 5.33, "gap_ev": {"r2scan": 2.896, "hse06": 3.892, "dielectric_dependent_pbe0": 4.102, "dielectric_dependent_pbe0_with_vibrations": 4.037}, "cations": {"Er": {"anions_around": 7.143, "median_bond_angstrom": 2.31}, "Ti": {"anions_around": 5.3, "median_bond_angstrom": 1.929}}, "largest_force_left_ev_angstrom": 0.043, "structure_from_learned_potential": {"lattice_angstrom": [[11.014, 0.0, 0.0], [0.0, 11.014, 0.0], [0.0, 0.0, 11.014]], "sites_fractional": [["Er", 0.0951, 0.8579, 0.6092], ["O", 0.9863, 0.719, 0.9959], ["O", 0.547, 0.9328, 0.0078], ["Ti", 0.2244, 0.1088, 0.4961], ["O", 0.3395, 0.647, 0.1478], ["N", 0.4622, 0.6568, 0.3906], ["O", 0.8745, 0.4346, 0.6938], ["Ti", 0.0502, 0.5335, 0.3405], ["O", 0.0712, 0.9331, 0.4133], ["O", 0.9497, 0.0215, 0.972], ["O", 0.392, 0.0233, 0.1582], ["O", 0.6049, 0.9773, 0.2975], ["O", 0.5984, 0.0786, 0.6124], ["O", 0.2279, 0.1273, 0.3293], ["Ti", 0.7109, 0.4175, 0.709], ["Er", 0.0544, 0.3436, 0.6338], ["Ti", 0.6006, 0.6594, 0.7525], ["O", 0.6756, 0.3136, 0.849], ["Er", 0.0549, 0.5686, 0.8728], ["Ti", 0.3816, 0.8477, 0.1401], ["O", 0.8232, 0.3284, 0.297], ["Ti", 0.5233, 0.5256, 0.4961], ["Ti", 0.5168, 0.2925, 0.9253], ["O", 0.2401, 0.2637, 0.1549], ["N", 0.1377, 0.9298, 0.8083], ["O", 0.2654, 0.7557, 0.6577], ["O", 0.2378, 0.481, 0.327], ["Ti", 0.1889, 0.2955, 0.9668], ["O", 0.1624, 0.2828, 0.4762], ["O", 0.6749, 0.1917, 0.3962], ["O", 0.7009, 0.5373, 0.8384], ["O", 0.9118, 0.1542, 0.7722], ["Ti", 0.268, 0.8321, 0.8405], ["Ti", 0.6209, 0.7699, 0.0379], ["O", 0.4252, 0.9165, 0.7694], ["Ti", 0.3127, 0.5771, 0.6909], ["N", 0.811, 0.0123, 0.4658], ["O", 0.5356, 0.6963, 0.9187], ["Ti", 0.5835, 0.0563, 0.1502], ["Er", 0.796, 0.1732, 0.9461], ["O", 0.2404, 0.6643, 0.8665], ["Er", 0.8817, 0.8467, 0.8484], ["Ti", 0.9112, 0.3819, 0.1381], ["Ti", 0.8808, 0.6981, 0.1135], ["Ti", 0.5494, 0.021, 0.8609], ["O", 0.3755, 0.4925, 0.5559], ["Ti", 0.6503, 0.3176, 0.2731], ["N", 0.6594, 0.5539, 0.6104], ["O", 0.9432, 0.1046, 0.2645], ["Ti", 0.9161, 0.0823, 0.6247], ["Ti", 0.8649, 0.8563, 0.3946], ["Ti", 0.5659, 0.7887, 0.3531], ["Ti", 0.1123, 0.8545, 0.2846], ["O", 0.9951, 0.5083, 0.4867], ["O", 0.9797, 0.7012, 0.7407], ["O", 0.5899, 0.3354, 0.6109], ["O", 0.4764, 0.7032, 0.6447], ["O", 0.0457, 0.3693, 0.2661], ["O", 0.7254, 0.759, 0.7404], ["O", 0.9472, 0.759, 0.49], ["O", 0.085, 0.0869, 0.6045], ["O", 0.2819, 0.9535, 0.5421], ["N", 0.93, 0.838, 0.2279], ["O", 0.3645, 0.1819, 0.5439], ["O", 0.5725, 0.4288, 0.3604], ["O", 0.7039, 0.0117, 0.8375], ["O", 0.5463, 0.2082, 0.2056], ["Ti", 0.8503, 0.1821, 0.3812], ["O", 0.8875, 0.4911, 0.0029], ["O", 0.5427, 0.4376, 0.014], ["Ti", 0.0822, 0.0872, 0.8604], ["O", 0.1657, 0.4986, 0.7048], ["O", 0.1661, 0.4591, 0.9975], ["O", 0.1143, 0.9749, 0.1639], ["O", 0.3022, 0.8554, 0.9996], ["O", 0.1346, 0.6841, 0.3332], ["O", 0.7817, 0.8249, 0.0289], ["O", 0.9319, 0.571, 0.226], ["O", 0.427, 0.5178, 0.7905], ["O", 0.5262, 0.8916, 0.4906], ["O", 0.7265, 0.7613, 0.3878], ["O", 0.576, 0.1517, 0.9897], ["Ti", 0.2406, 0.0935, 0.1565], ["Ti", 0.7086, 0.4864, 0.9984], ["O", 0.7128, 0.6217, 0.0951], ["O", 0.9136, 0.9281, 0.6708], ["O", 0.1892, 0.1123, 0.9925], ["N", 0.535, 0.784, 0.1823], ["Ti", 0.6435, 0.0323, 0.458], ["O", 0.9094, 0.2316, 0.5234], ["Ti", 0.309, 0.6419, 0.3039], ["Ti", 0.4075, 0.8572, 0.6112], ["Ti", 0.1935, 0.3155, 0.3138], ["Er", 0.8596, 0.6273, 0.605], ["N", 0.1254, 0.2523, 0.8191], ["O", 0.7568, 0.0608, 0.1206], ["O", 0.4702, 0.1724, 0.7961], ["O", 0.966, 0.2649, 0.0472], ["Er", 0.36, 0.5364, 0.9783], ["O", 0.2914, 0.8317, 0.2822], ["O", 0.3549, 0.3243, 0.9416], ["Ti", 0.9216, 0.9967, 0.1418], ["Ti", 0.4976, 0.2048, 0.6354], ["O", 0.7382, 0.3464, 0.1017]]}, "structure_after_r2scan": {"lattice_angstrom": [[10.481, -0.232, 0.068], [-0.232, 11.097, -0.029], [0.068, -0.029, 11.317]], "sites_fractional": [["Er", 0.0985, 0.8715, 0.6109], ["O", 0.9873, 0.6981, 0.9839], ["O", 0.5502, 0.9302, 0.01], ["Ti", 0.223, 0.1176, 0.4964], ["O", 0.3362, 0.6404, 0.1353], ["N", 0.4772, 0.6521, 0.3754], ["O", 0.8913, 0.4463, 0.703], ["Ti", 0.0578, 0.5337, 0.3304], ["O", 0.0865, 0.936, 0.4099], ["O", 0.9641, 0.0213, 0.9622], ["O", 0.3968, 0.0149, 0.1601], ["O", 0.6176, 0.9817, 0.2861], ["O", 0.549, 0.0404, 0.6081], ["O", 0.2459, 0.1393, 0.3321], ["Ti", 0.7155, 0.4253, 0.7197], ["Er", 0.0434, 0.3148, 0.6462], ["Ti", 0.5877, 0.6612, 0.7713], ["O", 0.678, 0.3222, 0.8774], ["Er", 0.0303, 0.5491, 0.856], ["Ti", 0.3962, 0.8428, 0.1183], ["O", 0.8263, 0.2931, 0.2884], ["Ti", 0.5306, 0.5433, 0.4941], ["Ti", 0.498, 0.291, 0.9292], ["O", 0.2402, 0.2709, 0.155], ["N", 0.1383, 0.9147, 0.8062], ["O", 0.274, 0.7584, 0.65], ["O", 0.2441, 0.4847, 0.3275], ["Ti", 0.1638, 0.2988, 0.9857], ["O", 0.1582, 0.2862, 0.4758], ["O", 0.6587, 0.1853, 0.4135], ["O", 0.6953, 0.5423, 0.841], ["O", 0.8675, 0.1938, 0.7261], ["Ti", 0.2709, 0.8203, 0.8377], ["Ti", 0.6355, 0.7714, 0.0103], ["O", 0.4229, 0.9178, 0.7808], ["Ti", 0.2972, 0.5806, 0.6893], ["N", 0.793, 0.0025, 0.4842], ["O", 0.5035, 0.6927, 0.9312], ["Ti", 0.5931, 0.0649, 0.1437], ["Er", 0.842, 0.1914, 0.9197], ["O", 0.2282, 0.652, 0.8496], ["Er", 0.9061, 0.8389, 0.8574], ["Ti", 0.9086, 0.3791, 0.1485], ["Ti", 0.8935, 0.6974, 0.1139], ["Ti", 0.5388, 0.0292, 0.8717], ["O", 0.3754, 0.5149, 0.557], ["Ti", 0.6475, 0.3183, 0.2881], ["N", 0.6674, 0.5587, 0.6198], ["O", 0.8986, 0.0396, 0.2813], ["Ti", 0.8959, 0.0774, 0.6225], ["Ti", 0.877, 0.8724, 0.3868], ["Ti", 0.5754, 0.79, 0.3243], ["Ti", 0.1298, 0.8591, 0.281], ["O", 0.9859, 0.5155, 0.4678], ["O", 0.9757, 0.6978, 0.7353], ["O", 0.6176, 0.3142, 0.6339], ["O", 0.5163, 0.7404, 0.6474], ["O", 0.047, 0.3672, 0.2711], ["O", 0.7045, 0.7767, 0.8384], ["O", 0.94, 0.7826, 0.5013], ["O", 0.0817, 0.0922, 0.6069], ["O", 0.2869, 0.9701, 0.5535], ["N", 0.957, 0.8224, 0.2254], ["O", 0.3587, 0.2059, 0.5562], ["O", 0.5771, 0.4246, 0.3867], ["O", 0.6977, 0.049, 0.8428], ["O", 0.5479, 0.2101, 0.213], ["Ti", 0.8379, 0.1597, 0.3846], ["O", 0.8806, 0.4396, 0.9822], ["O", 0.5263, 0.4365, 0.0138], ["Ti", 0.1149, 0.0694, 0.8801], ["O", 0.1578, 0.478, 0.7051], ["O", 0.1452, 0.46, 0.9932], ["O", 0.1163, 0.9907, 0.1672], ["O", 0.289, 0.8453, 0.9957], ["O", 0.1413, 0.6871, 0.3314], ["O", 0.8128, 0.8496, 0.0517], ["O", 0.9417, 0.5553, 0.2029], ["O", 0.4327, 0.5404, 0.7806], ["O", 0.5091, 0.8815, 0.4604], ["O", 0.7408, 0.7658, 0.3593], ["O", 0.525, 0.1506, 0.0014], ["Ti", 0.2545, 0.1016, 0.1614], ["Ti", 0.7048, 0.4727, 0.9945], ["O", 0.7313, 0.6309, 0.0613], ["O", 0.9117, 0.937, 0.6943], ["O", 0.2252, 0.1143, 0.9936], ["N", 0.5528, 0.7744, 0.162], ["Ti", 0.6218, 0.0218, 0.4531], ["O", 0.9189, 0.2196, 0.506], ["Ti", 0.3195, 0.6455, 0.2905], ["Ti", 0.4237, 0.8752, 0.6116], ["Ti", 0.1995, 0.3181, 0.3196], ["Er", 0.8768, 0.6199, 0.5896], ["N", 0.0796, 0.2324, 0.8461], ["O", 0.7615, 0.0823, 0.0939], ["O", 0.4634, 0.1756, 0.7962], ["O", 0.9803, 0.2557, 0.0731], ["Er", 0.3505, 0.5391, 0.9681], ["O", 0.3131, 0.8272, 0.2678], ["O", 0.3312, 0.3364, 0.9234], ["Ti", 0.9152, 0.9777, 0.1296], ["Ti", 0.4999, 0.194, 0.6407], ["O", 0.7227, 0.3919, 0.1427]]}, "run_times": ["r²SCAN and HSE06 on the channel in our DFT code, 2 runs (3 to 12 atoms): 8 to 30 s each on 16 vCPUs (AMD EPYC, Intel Xeon).", "melt and quench of the film with PET-MAD, 16 runs (127 atoms): 792 to 2,170 s each on 4 vCPUs (AMD EPYC, Intel Xeon).", "relaxation of the sheet on the film with PET-MAD and D3, 16 runs (163 atoms): 271 to 661 s each on 4 vCPUs (AMD EPYC, Intel Xeon).", "r²SCAN+rVV10 relaxation of the stack in our DFT code, 16 runs (163 atoms): 82 to 175 s each on 16 vCPUs (AMD EPYC).", "melt, quench and vibrations of the glass with PET-MAD, on its energy's gradient, 6 runs (104 atoms): 3,443 to 3,626 s each on 4 vCPUs (AMD EPYC).", "r²SCAN relaxation of the glass in our DFT code, 6 runs (104 atoms): 178 to 545 s each on 16 vCPUs (AMD EPYC, Intel Xeon).", "levels of the glass in our DFT code, once with HSE06 and twice with dielectric-dependent PBE0, 6 runs (104 atoms): 314 to 826 s each on 16 vCPUs (AMD EPYC, Intel Xeon)."]}